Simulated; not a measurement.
{"formula": "Bi3NF6", "space_group": "Pbcm", "property": "large polarons", "method": {"name": "r²SCAN, by Fröhlich's model and Feynman's solution of it, from the band masses, the Born charges and the vibrations at Γ", "program": "dft", "known_error": "In our tests on six simple semiconductors and halides, the electrons' coupling lay within 20% of the value that follows from measurements in five (listed by Devreese, arXiv:cond-mat/0004497) and was half of it in CuCl (whose measured phonon we took from memory), and holes, edges of d or f bands and compounds of Pb, Bi or Po weren't tested."}, "notes": ["Spin–orbit coupling is left out. Where an edge is made of the levels of Bi, other than s levels, it can change that carrier's mass severalfold, and the other values change with the mass.", "Masses are in electron masses, at the polar phonons' energy from each band edge, and α is the Fröhlich coupling. The model leaves out short-range forces, which can trap a carrier whatever its α.", "Here k is in the reciprocal vectors of the cell that is given.", "The remaining notes are on the crystal's structure and ground state.", "Without spin–orbit coupling, the gap in r²SCAN of a compound of Pb, Bi or Po can be far wider than the real one, as it is in PbTe and Bi₂Te₃.", "With spin–orbit coupling a gap in r²SCAN is usually too narrow, so it needn't be nearer the real one than the gap without."], "caution": "The crystal's structure or ground state is in some doubt; see the notes after the results.", "values": {"electron_frohlich_coupling": 3.74, "electron_polaron_binding_meV": 174, "electron_polaron_mass_m_e": 2.2, "hole_frohlich_coupling": null, "hole_polaron_binding_meV": null, "hole_polaron_mass_m_e": null, "mean_longitudinal_polar_phonon_meV": 44}, "structure": {"cell": {"a": 5.791, "b": 5.712, "c": 18.61}, "sites": [["Bi", "4d", 0.2187, 0.0293, 0.25], ["Bi", "8e", 0.2968, 0.0098, 0.5685], ["N", "4c", 0.5133, 0.25, 0], ["F", "4c", 0.0087, 0.25, 0], ["F", "4d", 0.3908, 0.3795, 0.25], ["F", "8e", 0.028, 0.736, 0.1784], ["F", "8e", 0.3742, 0.047, 0.1281]], "relaxed_in": "r²SCAN", "starting_structure": "a calculated one from the Materials Project"}, "ground_state": {"method": "r²SCAN", "program": "dft", "energy_above_hull_meV_per_atom": 66, "magnetic_order": "none"}, "notes_on_the_results": {"notes": ["ε∞ is 3.89 and ε₀ is 26.1, and 1/ε∞ − 1/ε₀, as a mean over directions, is 0.218. The longitudinal polar modes that screen most lie between 30 and 69 meV.", "Electrons, at Γ: the conductivity mass is 0.79, and α uses ⟨√m⟩² = 0.90. Summed over the polar modes, α is 3.74, and with a mean phonon of 44 meV the length √(ħ/2mω) is 9.8 Å. The polaron is bound by 174 meV, and its mass is 2.2. With the band's anisotropy, the coupling adds to the polaron's mass, to first order, as α = 4.44 would in a round band. By direction and band, the masses run from about 0.51 to 4.4 or more, so one mass stands for them only roughly.", "Holes, at the zone-boundary point k = (0.5, 0, 0): by our interpolation, one of their bands is flat, or curves the other way, in some direction, so no mass is given, and the model isn't applied.", "Each band within 0.12 eV of an edge is calculated out to 0.4 Å⁻¹ from it, and interpolated smoothly between the calculated directions. The conductivity mass is from the carriers' mean squared speed in those bands, by Boltzmann's weights. Their kT is set to two fifths of the phonons' energy, so that a parabolic band's current would be carried at that energy.", "For the coupling and the range of masses, a band is taken as a parabola in each direction, which understates α and the polaron's mass where it flattens further out. Where it doesn't reach the phonons' energy, the parabola is fitted where it comes nearest to that, and is rough. In the coupling, a split-off band counts by its Boltzmann factor at 300 K, or is left out if it's over 0.04 eV away and flat in some direction. A polaron's mass is the conductivity mass times the factor that Feynman's whole solution gives for the ellipsoid that best fits its band.", "The remaining notes are on the crystal's structure and ground state.", "The ground state's band edges weren't searched for again with spin–orbit coupling, so its gap with that may be too wide."]}, "run_times": {"this_property": ["r²SCAN DFPT Γ-point phonons, permittivity and Born charges with their ground state (40 atoms, 18 k-points, further k-points of its own for the field's response): 3.0 min on 16 vCPUs (AMD EPYC).", "r²SCAN single point with band energies, 3 runs (40 atoms, 18 k-points): from 14 s (bands at 7 k-points) to 34 s (bands at 56 k-points) on 16 vCPUs (AMD EPYC), summing to 79 s.", "Together these used 69 vCPU-minutes."]}}